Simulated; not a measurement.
{"formula": "Na2Mg2WO6", "space_group": "C2/m", "property": "band gap", "method": {"name": "HSE06, without phonons or spin–orbit coupling, but for the values that name the coupling", "program": "dft"}, "notes": ["The change that spin–orbit coupling makes to the gap is from HSE06 made self-consistent with it.", "Coordinates of k are in the reciprocal axes of the conventional cell."], "values": {"band_gap_eV": 4.79, "gap_type": "indirect", "valence_top_at": "zone-boundary point k = (0, 1, 0)", "conduction_bottom_at": "Γ", "least_direct_gap_eV": 4.83, "least_direct_gap_at": "zone-boundary point k = (0, 1, 0)", "band_gap_with_spin_orbit_eV": 4.74, "least_direct_gap_with_spin_orbit_eV": 4.77}, "structure": {"cell": {"a": 5.29, "b": 8.944, "c": 5.755, "beta": 109.2}, "sites": [["Na", "4g", 0, 0.1751, 0], ["Mg", "4h", 0, 0.3362, 0.5], ["W", "2c", 0, 0, 0.5], ["O", "4i", 0.2376, 0, 0.3081], ["O", "8j", 0.2191, 0.1577, 0.6948]], "relaxed_in": "r²SCAN", "starting_structure": "a calculated one from the Alexandria database"}, "ground_state": {"method": "r²SCAN", "program": "dft", "energy_above_hull_meV_per_atom": 74, "band_gap_eV": 3.71, "band_gap_with_spin_orbit_eV": 3.64, "magnetic_order": "none"}, "notes_on_the_results": {"on_the_method": {"known_error": "In our tests on 35 oxides of early transition metals to which it gave over 4 eV, HSE06's gap was always wider than the measured one, mostly an edge of absorption, by 1.0 eV on average."}}, "run_times": {"this_property": ["HSE06 single point with band energies, 2 runs (11 atoms): 11 s (30 k-points, bands at 1 k-point) and 14 s (45 k-points, bands at 5 k-points) on 16 vCPUs (Intel Xeon).", "HSE06+SOC single point with band energies (11 atoms, 30 k-points, bands at 1 k-point): 51 s on 16 vCPUs (Intel Xeon).", "Together these used 20 vCPU-minutes."]}}